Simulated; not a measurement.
{"formula": "Ce4Pd10In21", "space_group": "C2/m", "property": "a calculation that gave no result", "of": {"calculation": "relaxation and ground state"}, "method": {"name": "r²SCAN", "program": "dft"}, "structure": {"cell": {"a": 23.082, "b": 4.525, "c": 17.15, "beta": 124.52}, "sites": [["Ce", "4i", 0.2722, 0, 0.677], ["Ce", "4i", 0.3783, 0, 0.166], ["Pd", "4i", 0.0053, 0, 0.6882], ["Pd", "4i", 0.1534, 0, 0.3857], ["Pd", "4i", 0.2521, 0, 0.8868], ["Pd", "4i", 0.3638, 0, 0.3935], ["Pd", "4i", 0.475, 0, 0.8865], ["In", "2a", 0, 0, 0], ["In", "4i", 0.0414, 0, 0.8722], ["In", "4i", 0.1018, 0, 0.4973], ["In", "4i", 0.1126, 0, 0.1979], ["In", "4i", 0.1303, 0, 0.6986], ["In", "4i", 0.2008, 0, 0.0005], ["In", "4i", 0.248, 0, 0.2042], ["In", "4i", 0.2993, 0, 0.4961], ["In", "4i", 0.3889, 0, 0.9503], ["In", "4i", 0.4356, 0, 0.7027], ["In", "4i", 0.4905, 0, 0.4064]], "relaxed_in": null, "starting_structure": "a measured one from the Crystallography Open Database"}, "notes_on_the_results": {"notes": ["It was stopped before it finished."]}, "run_times": {"relaxation_and_ground_state": ["The learned potential PET-MAD, first guess at the structure, which DFT may not use (35 atoms): 13 s on 4 vCPUs (AMD EPYC).", "r²SCAN single point, 10 runs (spin-polarised): from 6.5 min (35 atoms, 80 k-points, light settings) to 56 min (70 atoms, 40 k-points, light settings) on 16 vCPUs, summing to 3.6 h.", "r²SCAN single point, 13 runs (spin-polarised): from 13 min (35 atoms, 96 k-points, light settings) to 3.8 h (70 atoms, 40 k-points, light settings) on 32 vCPUs, summing to 18 h.", "r²SCAN relaxation, with its SCF unconverged, 4 runs (35 atoms, spin-polarised): from 15 min to 1.8 h (both of those: 135 k-points) on 16 vCPUs, summing to 2.7 h.", "r²SCAN relaxation, 3 runs (35 atoms, spin-polarised): from 44 min (60 k-points, 4 steps) to 3.0 h (135 k-points, 5 steps) on 32 vCPUs, summing to 4.8 h.", "r²SCAN relaxation (35 atoms, 60 k-points, spin-polarised, 4 steps): 21 min on 16 vCPUs (Intel Xeon).", "r²SCAN single point, with its SCF unconverged, 9 runs (spin-polarised): from 14 min (35 atoms, 135 k-points) to 70 min (70 atoms, 40 k-points, light settings) on 16 vCPUs, summing to 5.2 h.", "r²SCAN single point, 5 runs (light settings): from 13 s (35 atoms, 81 k-points) to 12 min (70 atoms, 48 k-points, spin-polarised) on 16 vCPUs, summing to 34 min.", "Together these used 913 vCPU-hours."]}}